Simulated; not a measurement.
{"formula": "CaNi2B2", "space_group": "C2/c", "property": "plasma frequency and Fermi velocity", "method": {"name": "r²SCAN", "program": "The DFT code and BoltzTraP2 26.3.1", "known_error": "In our tests on 28 metals, its plasma frequencies missed the measured ones by 13% in the median and were mostly too high, most of all in the magnets Fe and FeSn, at 1.7 and 2.6 times the measured."}, "notes": ["BoltzTraP2 interpolated the bands from 9861 irreducible k-points. The sums over the Fermi surface are at 300 K, without spin–orbit coupling. The plasma frequency is Drude's, unscreened. All electrons are taken to have one mean free path λ, which isn't calculated. Correlations that make electrons heavier are left out."], "values": {"plasma_frequency_eV": 2.45, "rms_fermi_velocity_1e5_m_per_s": 3.7, "resistivity_times_mean_free_path_1e-16_ohm_m2": 32.2, "lowest_plasma_frequency_eV": 1.39, "highest_plasma_frequency_eV": 3.02, "resistivity_times_mean_free_path_along_best_axis_1e-16_ohm_m2": 21.8, "resistivity_times_mean_free_path_along_worst_axis_1e-16_ohm_m2": 87.6}, "structure": {"cell": {"a": 8.419, "b": 5.31, "c": 6.795, "beta": 127.11}, "sites": [["Ca", "4e", 0, 0.123, 0.25], ["Ni", "8f", 0.1239, 0.4076, 0.7024], ["B", "8f", 0.1731, 0.3302, 0.0269]], "relaxed_in": "r²SCAN", "starting_structure": "a calculated one, made by putting other elements into a structure from the Materials Project or the Crystallography Open Database and relaxing it with the learned potential PET-OMat"}, "ground_state": {"method": "r²SCAN", "program": "dft", "energy_above_hull_meV_per_atom": 0, "magnetic_order": "none"}, "notes_on_the_results": {"notes": ["The plasma frequency is 3.02 eV along b, 2.63 at 2° from [10−1] and 1.39 at 13° from [101], with a root mean square of 2.45. On their own k-mesh, these sums have 0.20 states per eV and atom at the Fermi level.", "The resistivity times λ is 21.8 × 10⁻¹⁶ Ω m² along b, 28.0 at 4° from [10−1] and 87.6 at 12° from [101], with a harmonic mean of 32.2."]}, "run_times": {"this_property": ["r²SCAN single point with band energies, 17 runs (10 atoms, 384 k-points): from 12 s (bands at 462 k-points) to 34 s (bands at 1,409 k-points) on 16 vCPUs (AMD EPYC), summing to 6.2 min.", "BoltzTraP2, band interpolation and Boltzmann transport, 3 runs (10 atoms, 5 bands): from 4 s (163 irreducible k-points) to 10 s (1,214 irreducible k-points) on 4 vCPUs (AMD EPYC), summing to 19 s.", "BoltzTraP2, band interpolation and Boltzmann transport, 2 runs (10 atoms, 5 bands): 43 s (3,525 irreducible k-points) and 5.6 min (9,861 irreducible k-points) on 32 vCPUs (AMD EPYC).", "Together these used 5.0 vCPU-hours."]}}